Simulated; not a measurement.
{"formula": "Na3Sn2ClF6", "space_group": "R-3c", "property": "the gap and the moments in HISS, a hybrid with two range separations", "method": {"name": "a middle-range hybrid, starting from the crystal as relaxed in r²SCAN", "program": "dft", "run_in": "HISS", "in_general": "HISS has exact exchange only at middle range (Lucero et al., 2012). Spin–orbit coupling and zero-point motion are left out. Allowing for those, in our tests it usually beat HSE06 in main-group semiconductors above 1.5 eV (tetrahedral ones mostly within 0.3), copper and silver halides, and wide-gap ionic crystals, though there it stays too narrow. Narrower gaps were too wide, and transition-metal oxides' by up to 3 eV. The DFT code gives the levels and the moments, and our own scripts find the band edges among them.", "caveats": ["The authors of HISS fitted its three parameters partly to the band gaps of a small set of solids, and this crystal may have been among them."]}, "notes": ["The DFT code calculated the crystal as relaxed in r²SCAN, with no atom moved, in HISS, which has exact exchange only at middle range, on PBE: at most 36%, where two electrons are 0.8 Å apart, and none where they meet or are far apart."], "structure": {"cell": {"a": 5.722, "c": 42.993}, "sites": [["Na", "6b", 0, 0, 0], ["Na", "12c", 0, 0, 0.1844], ["Sn", "12c", 0, 0, 0.1081], ["Cl", "6a", 0, 0, 0.25], ["F", "36f", 0.0434, 0.418, 0.3069]], "relaxed_in": "r²SCAN", "starting_structure": "a calculated one from the Materials Cloud three-dimensional crystals database, as copied in the data set Massive Atomic Diversity"}, "values": {"band_gap_by_HISS_in_eV": 4.62, "excess_of_the_least_direct_gap_over_the_band_gap_by_HISS_in_eV": 0.24}, "notes_on_the_results": {"notes": ["Band gap (HISS): 4.62 eV, indirect, from the zone-boundary point k = (0, 0.5, 1) to a point near k = (0.32, 0.33, 1.12). The least direct gap is 4.86 eV, at a point near k = (0.27, 0.37, 0.93). r²SCAN's own gap is 3.66 eV, and its least direct gap is 3.88 eV. Here k is in the reciprocal axes of the conventional cell."]}, "run_times": {"this_calculation": ["HISS single point with band energies (24 atoms, 16 k-points, bands at 4 k-points): 64 s on 16 vCPUs (AMD EPYC)."]}}